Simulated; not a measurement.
{"formula": "UNiSb2", "space_group": "P4/nmm", "property": "electric field gradients and quadrupole couplings", "method": {"name": "r²SCAN", "program": "our DFT code", "known_error": "In our tests on 74 crystals, none a known magnet or with a U, 83 quadrupole couplings lay typically 10% from the measured ones, but small ones can be far off, and in four salts with nearly degenerate d orbitals Fe's Mössbauer splittings were mostly 1.6 to 3 times too large."}, "notes": ["The gradients are for atoms at rest. Vzz is the tensor's principal value of largest size. A coupling is the size of eQVzz/h, for the isotope's tabulated quadrupole moment Q (Stone, IAEA, INDC(NDS)-0833, 2021). A site's number counts its element's sites in the structure's order.", "Spin–orbit coupling is left out, which can move the gradients at and beside U and Sb. In our tests it moved some heavy elements' by next to nothing, and Bi's in Bi₂Se₃ by over half.", "The gradient at Ni is less sure than the known error says. In our repeats of gradients over 0.3 × 10²¹ V/m² that passed our other checks, our DFT code's and VASP's sizes differed by over a quarter at 17 of 48 sites of Ni and 12 of 44 of Ir, against 4% of all others.", "The gradients are those of the magnetic state, whose order, uneven filling of the orbitals or slight distortion can give a site a gradient or an asymmetry that the structure's symmetry forbids. Where it makes a site's atoms differ, the largest is given. An NQR line leaves out the hyperfine field of that order, which would split it.", "The remaining notes are on the crystal's structure and ground state.", "A partly filled 5f shell has several states in r²SCAN, and a calculation can end in one that is up to 0.1 eV per atom above the lowest, with another gap and another ranking of the magnetic orders. In our tests, r²SCAN's volumes for metals with moments on uranium ran from 4% too small to 7% too large.", "DFT can miss strong correlation in the 5f bands of uranium, so the real states at the Fermi level may be quite different.", "r²SCAN can give a metal moments that are too large, or that the real one lacks, and can choose the wrong order."], "caution": "Some of these results are doubtful; see the notes after them.", "values": {"sites": {"U": {"Vzz_1e21_V_per_m2": null}, "Ni": {"Vzz_1e21_V_per_m2": 1.3, "asymmetry": 0.0, "isotope": "61Ni", "quadrupole_coupling_size_MHz": 5.09, "highest_NQR_line_MHz": 2.54}, "Sb1": {"Vzz_1e21_V_per_m2": -31.9, "asymmetry": 0.0, "Vzz_axis": "along c", "isotope": "121Sb", "quadrupole_coupling_size_MHz": 419, "highest_NQR_line_MHz": 126}, "Sb2": {"Vzz_1e21_V_per_m2": 6.86, "asymmetry": 0.0, "Vzz_axis": "along c", "isotope": "121Sb", "quadrupole_coupling_size_MHz": 90.1, "highest_NQR_line_MHz": 27.0}}}, "structure": {"origin_choice": 2, "cell": {"a": 4.384, "c": 9.305}, "sites": [["U", "2c", 0.25, 0.25, 0.2348], ["Ni", "2a", 0.75, 0.25, 0], ["Sb", "2b", 0.75, 0.25, 0.5], ["Sb", "2c", 0.25, 0.25, 0.8556]], "relaxed_in": "r²SCAN", "starting_structure": "a calculated one from the Materials Project"}, "ground_state": {"method": "r²SCAN", "program": "our DFT code", "energy_above_hull_meV_per_atom": 30, "magnetic_order": "antiferromagnetic"}, "notes_on_the_results": {"notes": ["In 10²¹ V/m², Vzz comes out as −5.33 (asymmetry 0.00) at U. That isn't given as a value, since the f shell may be partly filled, and this calculation can't be relied on for which of its orbitals are filled.", "By Löwdin's projections, Sb1's p orbital along the axis of Vzz holds 1.28 electrons, and the two across it 1.00 each on average; Sb2's p orbital along the axis of Vzz holds 1.17 electrons, and the two across it 1.20 each on average. These counts move charge from anions to cations, so they compare only between sites with like neighbours, and to about 0.03 electron. In our tests such counts followed large changes of a gradient, but not always those of about 10%.", "At Ni, a coarser mesh of k-points may change the gradient by up to a quarter, or by 0.04 × 10²¹ V/m² where it is small.", "The remaining notes are on the crystal's structure and ground state.", "The ground state's moments on uranium are the spins alone, without the orbital moments that spin–orbit coupling brings. The real moments on uranium, and their order, may be quite different, and in many such metals they vanish."]}, "run_times": {"this_property": ["Our DFT code, r²SCAN single point with electric field gradients, 2 runs (8 atoms, spin-polarised): 2.0 min (1,024 k-points) and 2.3 min (2,250 k-points) on 16 vCPUs (AMD EPYC).", "Our DFT code, r²SCAN single point (8 atoms, 486 k-points, spin-polarised): 2.9 min on 4 vCPUs (AMD EPYC).", "Together these used 81 vCPU-minutes."]}}